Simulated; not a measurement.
{"formula": "CaI2", "space_group": "P-3m1", "property": "lattice thermal conductivity", "of": {"temperature_K": 600}, "method": {"name": "the phonons' Boltzmann equation with three-phonon, four-phonon and isotope scattering, and wave-like tunnelling between branches, on forces from r²SCAN+rVV10", "program": "The DFT code, phono3py 4.13 and FourPhonon 1.3, with our own scripts for the force constants", "known_error": "In our tests near 300 K, some in PBEsol, crystals that were too anharmonic for this method or had imaginary modes came out at 0.3 to 4 times the measured value."}, "notes": ["Wavevectors q are in the reciprocal axes of the conventional cell.", "The values leave out spin–orbit coupling.", "The remaining notes are on the crystal's structure and ground state.", "The gap of a halide in r²SCAN+rVV10 is typically 25 to 35% too narrow, by our tests.", "With spin–orbit coupling a gap in r²SCAN+rVV10 is usually too narrow, so it needn't be nearer the real one than the gap without."], "caution": "Some of these results are doubtful; see the notes after them.", "structure": {"cell": {"a": 4.468, "c": 6.975}, "sites": [["Ca", "1a", 0, 0, 0], ["I", "2d", "1/3", "2/3", 0.254]], "relaxed_in": "r²SCAN+rVV10", "starting_structure": "a calculated one from the Materials Project"}, "values": {"conductivity_W_per_m_K": null}, "ground_state": {"method": "r²SCAN+rVV10", "program": "dft", "energy_above_hull_meV_per_atom": 0, "magnetic_order": "none"}, "notes_on_the_results": {"notes": ["The conductivity isn't settled, since in displacements as large as thermal motion's at 600 K the cubic forces are 34.8% of the harmonic ones, and we trust force constants of the lattice at rest only up to 30%. Its phonons' widths are on average 4.8% of their frequencies. The fitted force constants give no imaginary phonon.", "The solution itself came to 1.00 W/(m K), as a mean over directions. That and the figures below may be far off, and count as no values. In our tests, crystals that were too anharmonic mostly came out at 0.4 to 0.9 times their measured conductivities, but CuI at 4 times. The force constants were fitted to the forces in 96 randomly displaced supercells, with Born charges found by perturbation theory with r²SCAN.", "By direction, the solution came to 1.33 W/(m K) in the plane of a and b, and 0.33 along c. Across weak bonds the value is the least sure: in three layered crystals, other random supercells moved it by 11 to 24%, and the ratio of the best direction to the worst by up to 37%.", "The heat capacity is 1.02 MJ/(m³ K). In displacements as large as classical thermal motion's, the cubic forces are 35% of the harmonic ones. The strongest bonds set that figure, which says little of a loosely held atom. Over all the modes, most of which carry little heat, the phonons' widths are on average 4.8% of their frequencies, and would be 2.6% without four-phonon scattering. Four-phonon collisions make 27% of the scattering of those that carry the heat.", "Half of the heat is carried by phonons below 37 cm⁻¹, and nine tenths below 74, in a spectrum that reaches 228 and whose widest gap runs from 97 to 156. Half is carried by free paths of over 7.7 nm, in modes that hold 5.6% of the heat capacity. Half is carried by phonons that are faster than 1.4 km/s, and half by those that live longer than 5.3 ps. These medians follow whichever modes still carry the heat, so more scattering can raise them. Those figures are of the mean over directions. In the worst one, half of the heat is carried by modes that hold 0.65% of the heat capacity, and the carriers' velocities have a median component that way of 0.84 km/s, and their lifetimes a median of 9.3 ps. In the best, those are 3.6%, 1.2 km/s and 5.1 ps.", "By frequency, in steps of 20 cm⁻¹ from zero, the shares of the heat are 21, 35, 27, 10, 1, 0, 0, 0 and 2%, with 5% above 180. By branch, counted from the lowest at each wavevector, the first 6 carry 20, 37, 32, 1, 2 and 0%, and the other 3 together 7%.", "These are the 8 modes with the largest shares of the heat on this mesh of 5,733 wavevectors, each with its number of equivalent wavevectors, its frequency, speed and lifetime, and their joint share: branch 3 at q = (1/21, 0, 0), ×6, 12 cm⁻¹, 2.8 km/s, 36 ps, 2.2%; branch 3 at q = (1/21, 0, 1/13), ×6, 12 cm⁻¹, 2.4 km/s, 40 ps, 1.4%; branch 2 at q = (1/21, 0, 0), ×6, 7 cm⁻¹, 1.8 km/s, 55 ps, 1.3%; branch 1 at q = (0, 1/21, 1/13), ×6, 7 cm⁻¹, 1.4 km/s, 87 ps, 1.1%; branch 2 at q = (0, 1/21, 1/13), ×6, 8 cm⁻¹, 1.5 km/s, 56 ps, 0.8%; branch 3 at q = (0, 0, 1/13), ×2, 8 cm⁻¹, 2.1 km/s, 70 ps, 0.8%; branch 3 at q = (1/21, 1/21, 1/13), ×12, 21 cm⁻¹, 2.6 km/s, 10 ps, 0.7%; branch 3 at q = (2/21, 1/21, 0), ×12, 30 cm⁻¹, 2.6 km/s, 11 ps, 0.7%. The modes nearest Γ also stand for the longer waves that the mesh misses, so their shares, and those of the lowest frequencies, depend on the mesh. The four-phonon rates are sampled at random, so the lifetime and share of a mode that is scattered mostly that way can be far off.", "It would be 46% higher without four-phonon scattering, the same with one isotope of each element, and 6% lower by relaxation times, which treat every collision as resisting the flow. Tunnelling between modes gives 6% of it, or 0.06 W/(m K), which is left out of the shares of the heat above. Our own correction for the longest sound waves, which phono3py's mesh samples poorly, gives 4% of the conductivity. In grains of 100 nm, whose walls scatter every phonon, it is 0.87 W/(m K), or 87% as much. That includes 0.06 W/(m K) of tunnelling, which was calculated again with the walls' scattering added to the modes' widths. Of the heat in those grains, tunnelling aside, half is carried below 40 cm⁻¹ and nine tenths below 79, and the lowest three branches carry 88%. With tunnelling, the conductivity within such a grain is 1.17 W/(m K) along a, 1.17 along b and 0.27 along c. Tunnelling isn't calculated again for the mean values without four-phonon scattering and with one isotope of each element, but is held at 0.06 W/(m K).", "By the fitted force constants, the lowest optical mode at Γ is 72 cm⁻¹, moving the atoms mostly perpendicular to c, with 100% of its kinetic energy on I; and the lowest mode of the waves that double the cell, at A, is 19 cm⁻¹, moving the atoms mostly perpendicular to c, with 86% of its kinetic energy on I and 14% on Ca. Under 40 cm⁻¹ the fit can be off by tens of cm⁻¹, and can hide a weak instability. A mode can be low because its atoms are heavy, so these shares needn't show which atom is held most loosely.", "At 600 K its phonons are strongly damped. Heat then also shifts their frequencies, which is left out, and can change the value by a third or more.", "A separate calculation of its harmonic spectrum, by frozen waves, found no imaginary mode at its own wavevectors.", "The remaining notes are on the crystal's structure and ground state.", "Learned potentials relaxed some other structures of this formula and put them higher, and DFT didn't calculate them, so one may still be lower."]}, "run_times": {"this_property": ["Drawing of randomly displaced supercells: 1 s on 4 vCPUs (AMD EPYC).", "r²SCAN+rVV10 single point, 80 runs: from 10 s (21 atoms, 2 k-points) to 27 s (30 atoms, 4 k-points) on 4 vCPUs (AMD EPYC), summing to 24 min.", "r²SCAN+rVV10 single point, 20 runs: from 7 s (24 atoms, 2×2×2 k-mesh) to 13 s (30 atoms, 2×2×2 k-mesh) on 16 vCPUs (AMD EPYC), summing to 3.2 min.", "r²SCAN DFPT permittivity and Born charges with their ground state (3 atoms, 100 k-points, further k-points of its own for the field's response): 12 s on 4 vCPUs (AMD EPYC).", "phono3py and FourPhonon, phonon Boltzmann transport with three-phonon scattering and randomly sampled four-phonon processes, after a fit of force constants to given forces (3 atoms, 5,733 three-phonon q-points): 6.3 min on 16 vCPUs (AMD EPYC).", "Together these used 4.2 vCPU-hours."]}}